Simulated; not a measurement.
{"formula": "CoTc2O8", "space_group": "P-3m1", "property": "effective masses", "method": {"name": "r²SCAN+U+rVV10 without spin–orbit coupling or phonons, as the bare bands' conductivity masses, averaged over each edge's carriers at 300 K", "program": "The DFT code and BoltzTraP2 26.3.1"}, "notes": ["A carrier's mass is the harmonic mean over directions.", "The distance to the next band is the least at one k-point, among the states within 0.1 eV of the edge.", "A density-of-states mass is that of one band with both spins which would hold as many carriers.", "The moments are held in their order, which a real crystal may have lost at 300 K. Another order, even of nearly the same energy, can halve or double a heavy mass.", "These masses can depend strongly on the U, and with the same U two codes differed by a quarter in one of our tests. Real carriers in such a crystal may hop as small polarons, which are left out.", "The remaining notes are on the crystal's structure and ground state.", "In our tests on oxides, the gap in r²SCAN with a U missed measured ones by 0.5 eV on average, and was about as often too wide as too narrow.", "r²SCAN+U+rVV10 can choose the wrong magnetic order, or give one to a crystal that really has none."], "caution": "Some of these results are doubtful; see the notes after them.", "structure": {"cell": {"a": 5.711, "c": 5.859}, "sites": [["Co", "1a", 0, 0, 0], ["Tc", "2d", "1/3", "2/3", 0.2927], ["O", "2d", "1/3", "2/3", 0.5813], ["O", "6i", 0.1692, 0.8308, 0.1964]], "relaxed_in": "r²SCAN+U+rVV10 (U = 2.3 eV on Co)", "starting_structure": "a guess, made by putting other elements into another crystal's structure, and relaxing or resizing it with learned potentials"}, "values": {"electron_mass_mₑ": 7.1, "electron_masses_by_direction_mₑ": {"in the ab plane": 5.2, "along c": 25}, "electron_density_of_states_mass_mₑ": 6.0, "effective_density_of_conduction_states_at_300_K_per_cm3": 3.7e+20, "conduction_bottom_at": "H", "distance_to_the_next_conduction_band_of_its_spin_eV": 0.05, "distance_to_the_conduction_bottom_of_the_other_spin_eV": 0.12, "hole_mass_mₑ": 4.6, "hole_masses_by_direction_mₑ": {"in the ab plane": 3.9, "along c": 7.6}, "hole_density_of_states_mass_mₑ": 5.6, "effective_density_of_valence_states_at_300_K_per_cm3": 3.3e+20, "valence_top_at": "L", "distance_to_the_next_valence_band_of_its_spin_eV": 0.15, "distance_to_the_valence_top_of_the_other_spin_eV": 0.66}, "ground_state": {"method": "r²SCAN+U+rVV10", "program": "dft", "energy_above_hull_meV_per_atom": 0, "magnetic_order": "ferromagnetic", "kind_of_order_is_decided_in_this_method": false}, "notes_on_the_results": {"notes": ["The remaining notes are on the crystal's structure and ground state.", "The magnetic order is undecided, since the lowest states are too close to rank with confidence.", "The gap depends on the order: in r²SCAN+U+rVV10 and on the same k-points, another state, with opposed spins and no net moment, has a gap that is 0.06 eV wider."], "on_the_method": {"known_error": "We have no test on magnets or on bands as narrow as its electrons' and holes', whose masses depend strongly on the functional and the U, and whose real carriers often hop as small polarons."}}, "run_times": {"this_property": ["r²SCAN+U+rVV10 single point with band energies, 5 runs (11 atoms, 384 k-points, spin-polarised): from 10 s (bands at 55 k-points) to 49 s (bands at 320 k-points) on 16 vCPUs (Intel Xeon), summing to 2.2 min.", "BoltzTraP2, band interpolation and Boltzmann transport (11 atoms, 10 bands, 347 irreducible k-points): 8 s on 4 vCPUs (AMD EPYC).", "Together these used 36 vCPU-minutes."]}}